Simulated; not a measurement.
{"formula": "Y2Ru3Ga", "space_group": "P6_3/mmc", "property": "magnetic ground state among collinear orders", "method": {"name": "r²SCAN", "program": "dft", "known_error": "On metals with no moment on V to Ni or in an f shell in our tests, it told rightly whether a magnet has a net moment or is an antiferromagnet in 4 of 7, gave moments to 7 of 18 that have no magnetic order, and made weak magnets' moments several times too large. Its competing phases and elements may have used any of our builds. Put on one zero, their energies agreed within 0.13 meV per atom in nine of ten, but about one magnetic run in fifty ended in another state."}, "notes": ["The moments are spins alone, and a site's is that within a sphere whose radius is about 0.4 of its atom's shortest bond.", "The polarisation is averaged over about 0.1 eV.", "r²SCAN can give a metal moments that are too large, or that the real one lacks, and can choose the wrong order."], "caution": "Some of these results are doubtful; see the notes after them.", "values": {"magnetic_order": "ferromagnetic", "kind_of_order_is_decided_in_this_method": true, "net_moment_μB_per_formula_unit": 2.18, "magnetisation_T": 0.24, "site_moments_μB": {"Y": -0.12, "Ru": 0.88, "Ga": -0.03}, "spin_polarisation_at_fermi_level_percent": 6, "list_of_orders": [{"order": "parallel spins", "energy_meV_per_magnetic_atom": 0}, {"order": "spins opposed in none of the Ru–Ru pairs at 2.77 Å and half at 4.57 Å", "energy_meV_per_magnetic_atom": 9.0}, {"order": "spins opposed in none of the Ru–Ru pairs at 2.77 Å and all at 4.57 Å", "energy_meV_per_magnetic_atom": 24}, {"order": "spins opposed in 2/3 of the Ru–Ru pairs at 2.77 Å and 1/3 at 4.57 Å (0.6 μB on Ru)", "energy_meV_per_magnetic_atom": 55}]}, "structure": {"cell": {"a": 5.398, "c": 8.558}, "sites": [["Y", "4f", "1/3", "2/3", 0.0672], ["Ru", "6h", 0.829, 0.658, 0.25], ["Ga", "2a", 0, 0, 0]], "relaxed_in": "r²SCAN", "starting_structure": "a calculated one from the Open Quantum Materials Database"}, "ground_state": {"method": "r²SCAN", "program": "dft", "energy_above_hull_meV_per_atom": 11}, "notes_on_the_results": {"notes": ["By their coarse meshes of k-points, the list's energies can be several meV off.", "This is the lowest state found from 11 collinear starts. The list's distances and energies, per Ru, are from rougher runs with fewer k-points, on the structure relaxed from parallel spins. With the two compared states relaxed and with the full k-points, the best other state lies 8.2 meV per Ru higher. The list leaves out further states, from +57 up.", "The ground state leaves out spin–orbit coupling, which is strong on Ru, and can change or remove the moments, and with them the order and any gap."]}}